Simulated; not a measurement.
{"formula": "LaScNiP2", "space_group": "P6_3mc", "property": "band gap", "method": {"name": "HSE06, without phonons or spin–orbit coupling, but for the values that name the coupling", "program": "dft", "known_error": "In our tests on eight compounds of Cr, Fe, Co or Ni without moments, HSE06's gap was always wider than the measured one, by 0.5 to 2.3 eV, about as much as it lay above plain r²SCAN's."}, "notes": ["The change that spin–orbit coupling makes to the gap is from HSE06 made self-consistent with it.", "Coordinates of k are in the reciprocal axes of the conventional cell."], "caution": "The crystal's structure or ground state is in some doubt; see the notes after the results.", "values": {"band_gap_eV": 0.07, "gap_type": "indirect", "valence_top_at": "Γ", "conduction_bottom_at": "M", "least_direct_gap_eV": 0.5, "least_direct_gap_at": "Γ", "band_gap_with_spin_orbit_eV": 0.07, "valence_top_with_spin_orbit_at": "near k = (0.01, 0, 0)", "least_direct_gap_with_spin_orbit_eV": 0.49}, "structure": {"cell": {"a": 4.024, "c": 13.57}, "sites": [["La", "2b", "1/3", "2/3", 0], ["Sc", "2b", "1/3", "2/3", 0.2651], ["Ni", "2a", 0, 0, 0.1748], ["P", "2a", 0, 0, 0.357], ["P", "2b", "1/3", "2/3", 0.6381]], "relaxed_in": "r²SCAN", "starting_structure": "a calculated one, made by putting other elements into a structure from the Materials Project or the Crystallography Open Database and relaxing it with the learned potential PET-OMat"}, "ground_state": {"method": "r²SCAN", "program": "dft", "energy_above_hull_meV_per_atom": 7, "band_gap_eV": 0.0, "magnetic_order": "none"}, "notes_on_the_results": {"notes": ["The remaining notes are on the crystal's structure and ground state.", "The ground state's bands, in r²SCAN, touch or overlap only slightly, and that functional can close a real gap."]}, "run_times": {"this_property": ["HSE06 single point with band energies, 2 runs (10 atoms, 98 k-points): 31 s (bands at 2 k-points) and 38 s (bands at 3 k-points) on 16 vCPUs (AMD EPYC).", "r²SCAN+SOC single point with band energies (10 atoms, 192 k-points, with a search for the band edges over many further k-points): 15 s on 16 vCPUs (AMD EPYC).", "HSE06+SOC single point with band energies, 3 runs (10 atoms, 98 k-points): from 2.6 min (bands at 2 k-points) to 4.4 min (bands at 10 k-points) on 32 vCPUs (AMD EPYC), summing to 10 min.", "Together these used 5.9 vCPU-hours."]}}